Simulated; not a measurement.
{"formula": "Pr(HF)(BF4)2F", "space_group": "P2_1/m", "property": "barrier to an ion's migration", "of": {"ion": "H", "charge": 1, "mechanism": "vacancy", "path": "the easiest"}, "method": {"name": "r²SCAN in a supercell, on paths from nudged elastic bands in the learned potential PET-OMat", "program": "Our DFT code, with UPET 0.3.1 and ASE 3.30 for the paths", "known_error": ""}, "notes": ["The barrier is the least energy, above the lowest form of one isolated vacancy, at which the hops that were found join into an endless path. The energy to make the vacancy, its binding to other defects, and zero-point motion are left out.", "The potential's own figures and the size corrections come from structures that the learned potential PET-OMat relaxed and DFT didn't. The potential was trained on PBE, and has no notion of charge.", "Each energy has its own size correction, for the strain between the defect and its periodic copies, which the potential finds in a cell of 280 atoms.", "The search follows a limited number of forms and hops, and can miss a lower path.", "Fixed settings of the search for hops, unless a run says otherwise: BFGS relaxes the defect's forms to 0.015 eV/Å or for 150 steps, whichever comes first. Each hop is first relaxed halfway along, in up to 5 of the roomiest ways past the atoms in between. Only hops that may bear on a barrier, and a few more, get a band, by one of those ways. Another way gets one only if its middle lies below that band's top, so a lower way can be missed. A band starts with 5 to 9 images between its ends, and has springs of 1 eV/Å² and the improved tangent. FIRE moves it to 0.3 eV/Å or for 25 steps, and then, with its top image climbing and looser limits for the others, to 0.04 eV/Å or for 80 steps. A band that passes a resting place is split there. A top image that hasn't settled is then moved on its own, by BFGS. A hop is given up if its ends relax to other places, if over 0.12 eV/Å is left on its top image, or if an atom jumps over 2.2 Å between images. In a larger cell BFGS relaxes each form and saddle to 0.01 eV/Å or for 110 steps, with a saddle kept from moving along its unstable mode, or along its band if none is found. It counts as lost there if its fastest atom's distance to one of its 4 nearest neighbours changes by over 0.3 Å. Any band still running 120 minutes into the search is stopped, and so is any relaxation at 180 minutes.", "Fixed settings of the denser bands in PET-OMat: up to 12 hops that still have no saddle, and may decide the easiest path or the barrier that was asked for, get such bands from two starts, and keep the lower. Those have 7 to 35 images between their ends, whatever number the run has set, and springs of 5 eV/Å². FIRE moves them whole for up to 250 steps, and only then do their top images climb, by BFGS. They are given up 220 minutes into the search, and in this potential the search's other two limits on time are 180 minutes longer than usual.", "Fixed settings of DFT's correction of a hop: it takes up to 10 quasi-Newton steps, which start from the potential's force constants and move no atom over 0.2 Å. They end once the next is predicted to change the energy by under 0.02 eV, or 0.06 after the last that is allowed, and that change is added. A saddle whose first forces reach 0.15 eV/Å (rms) is also tested by a step off it, if any step is left.", "The remaining notes are on the crystal's structure and ground state.", "Pr is calculated as trivalent, with its 4f electrons held in the core, so their moment and levels are left out. Its PAW file is pslibrary's, regenerated with an added f projector that was set by agreement with VASP.", "Pr's filled 4f level can really lie above the anions' bands, and narrow the gap greatly.", "The gap in r²SCAN is usually too narrow, unless a real 4f level lies inside it."], "caution": "Some of these results are doubtful; see the notes after them.", "structure": {"cell": {"a": 7.192, "b": 5.928, "c": 8.756, "beta": 112.88}, "sites": [["Pr", "2e", 0.2357, 0.25, 0.1582], ["B", "2e", 0.4219, 0.25, 0.8107], ["B", "2e", 0.739, 0.25, 0.5493], ["H", "2e", 0.9453, 0.25, 0.3636], ["F", "2a", 0, 0, 0], ["F", "2e", 0.2809, 0.25, 0.8868], ["F", "2e", 0.33, 0.25, 0.6428], ["F", "2e", 0.5757, 0.25, 0.3959], ["F", "2e", 0.9192, 0.25, 0.525], ["F", "2e", 0.9522, 0.25, 0.2561], ["F", "4f", 0.2695, 0.5575, 0.3605], ["F", "4f", 0.4527, 0.5573, 0.1322]], "relaxed_in": "r²SCAN", "starting_structure": "a calculated one from the Materials Project"}, "values": {"barrier_eV": 1.42, "path_crosses_the_crystal": "along b", "hops_calculated_in_DFT": [{"between": "two H sites", "length_Å": 3.69, "saddle_above_the_lowest_form_eV": 1.42}], "neighbours_of_the_moving_ion": {"at_the_limiting_saddle": "1 F at 1.00 Å", "nearest_other_atom_there": "F at 1.57 Å", "nearest_F_there_had_they_not_moved": "1.35 Å", "nearest_F_when_it_is_on_its_lattice_site": "1 at 0.96 Å"}, "size_correction_in_the_barrier_eV": -0.14, "by_the_learned_potential_alone": {"barrier_eV": 1.33, "energies_along_the_limiting_hop_without_size_correction_eV": [0.0, 0.09, 0.32, 1.47, 1.41, 1.47, 0.31, 0.06, 0.0], "limiting_hop_bows_by_Å": 0.2}}, "ground_state": {"method": "r²SCAN", "program": "our DFT code", "energy_above_hull_meV_per_atom": 0, "magnetic_order_without_4f_moments": "none"}, "notes_on_the_results": {"notes": ["The supercell has 56 atoms and repeats every 8.9 Å, with the crystal's lattice held. The vacancy is made by removing H⁺, against a uniform background charge. That sets only the whole cell's charge, and a real vacancy may take another.", "For the vacancy, DFT's energy is that of a structure which the potential relaxed and DFT didn't, since DFT's forces on it were already small.", "In the potential, and before any correction for the cell's size, the limiting hop has a resting place on the way, 0.06 eV below the saddle.", "The vacancy and the saddle were both started with a spin, and ended with none.", "On the potential's vacancy and saddle, r²SCAN found forces of 0.16 eV/Å (rms). Relaxing the saddle in r²SCAN moved atoms by up to 0.09 Å. That took 1 step for the saddle.", "No barrier is given for all three directions, since H's sites don't join up in all three directions by hops of up to 6.3 Å, the longest that the search follows.", "For such a defect a potential can be much farther from DFT than for a simple ion in a salt. To the potential this lattice is squeezed, with a mean pressure of 1.8 GPa, which can shift its own values.", "In the supercell the potential has 1.47 eV for the saddle that limits its own easiest path, and on the same structures, with no atom moved, a second potential, MACE-MPA-0, has 1.43 eV."]}, "run_times": {"this_property": ["The learned potential PET-OMat, relaxations and nudged elastic bands for a vacancy's hops, then single points of the smaller cell in MACE-MPA-0 (55 atoms, at least 1 path, minima and saddles relaxed again with 279 atoms): 4.5 min on 16 vCPUs (Intel Xeon).", "The learned potential PET-OMat, finite-difference Hessian to precondition DFT's steps, 2 runs (55 atoms): 45 to 46 s each on 4 vCPUs (AMD EPYC).", "Our DFT code, r²SCAN single point, 4 runs (55 atoms, 1 k-point, spin-polarised, charged cell): 20 to 34 s each on 4 vCPUs, summing to 1.8 min.", "Together these used 85 vCPU-minutes."]}}